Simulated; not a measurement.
{"material": "amorphous SiO₂/largely crystalline HfO₂ with an oxide layer of 75% Ba and 25% Ca", "family": "dipole layers between amorphous silica and largely crystalline hafnia", "design": {"dopant": "Ca", "codopant": "Ba", "share": 75}, "added_cations_1e14_per_cm2": {"Ba": 5.44, "Ca": 1.81}, "method": "Learned potentials made this structure. NEP89 quenched the two films, and PET-MAD relaxed them, and then, with every mass set to 25 u, melted the middle of the stack at 5000 K, held it at 3200 K for 4.5 ps, cooled it to 1400 K in 9 ps and then to 100 K, and relaxed it. r²SCAN at 500 eV (PAW, Γ point, dipole correction) then relaxed it for up to 12 steps, towards 0.12 eV/Å. Atoms tagged 0 stayed where the potentials put them, and those tagged 2 moved as one body. The undoped stacks' and crystalline oxides' values were calculated beforehand in the DFT code, with the same PAW files. A threshold shift is the vacuum step of a blank, which is the same stack with a layer of HfO₂, less this stack's.", "check_against_measurements": "This method missed its check: for six elements, differences between mean shifts were 0.32 V off, where 0.25 was allowed and predicting no change gives 0.44. That supports a large change's direction, and not its size. The other quantities are unchecked. No measured shift was compared for Ba. No measured shift was compared for Ca.", "limits": "There is no silicon channel, gate metal or fixed charge, and the layer was put at the interface by hand. The potentials have no explicit long-range electrostatics. PET-MAD's energies favour large dipoles more than r²SCAN's do, so it probably exaggerates differences between layers. The slab's free faces can set its gap. The melt's height is fixed by an assumed volume for each oxide, which the added thickness mostly repeats.", "note": "This is one small glass. Its step scatters from glass to glass by 0.6 to 1.2 V, depending on the layer, so only the mean of many is a prediction. A state's shares are as the DFT code divides it among the atoms, and another division would give other shares.", "zero_of_the_shifts": "The blank only adds HfO₂ to HfO₂, which should shift nothing, yet its vacuum step lies 0.26 ± 0.05 V from that of the stack with no layer, for an unknown cause. So the zero of these shifts is unsure by about that much, and those from the blank were mostly more negative than the measured ones.", "threshold_shift_of_all_cells_V": {"mean": -1.33, "standard_error": 0.085, "cells": 128, "mean_from_the_stack_with_no_layer": -1.065}, "r2SCAN": {"vacuum_step_hafnia_less_silica_eV": -1.368, "slab_gap_eV": 3.758, "highest_filled_state_shares": {"Si": 0.04, "O": 0.94, "Hf": 0.0, "Ca": 0.0, "Ba": 0.01}, "lowest_empty_state_shares": {"Si": 0.0, "O": 0.45, "Hf": 0.54, "Ca": 0.0, "Ba": 0.0}, "threshold_shift_V": -0.172, "largest_force_left_eV_per_angstrom": 0.102, "dopants": {"Ba": {"effective_coordination_number": 5.26, "oxygen_bond_angstrom": 2.687, "share_of_its_oxygens_on_Si": 0.38, "share_of_its_oxygens_on_Hf": 0.66}, "Ca": {"effective_coordination_number": 5.51, "oxygen_bond_angstrom": 2.358, "share_of_its_oxygens_on_Si": 0.18, "share_of_its_oxygens_on_Hf": 0.82}}, "Si_O_Si_bridges": 45, "oxygens_on_one_Si": 6, "O_O_bonds": 0}, "structure_from_the_learned_potentials": {"cell_angstrom": [10.5, 10.5, 30.0], "elements": "Si O Si O O O O Si Si Si O Si Si O O O O O Si O O O Si Si O O Si O O Si Si O Si O O O O O Si O O Si O O O O O Si Si O O O O Si Si O O O O O O Si Si O O O O Si O Si O O O Hf Hf O Hf Hf O Hf Hf O O O O O O O O O Hf Hf Hf O O O O O O O Hf Hf Hf Hf O O O O Hf O O O Hf O O Hf O O O O O Hf O O O O O Hf O O O O Hf O Hf Hf Hf Hf O O O O O Hf Ca Ba O Ca O O O Ba O O Ba Ba O Ba Ba O", "tags": "1111100100001101100111010101011000010011100001010010110000011100101110112221112112112111112221111212111212121111121222121121221211121111121112211111111111111111", "positions_angstrom": [[6.323, 6.84, 9.788], [9.856, 9.225, 12.618], [1.472, 4.353, 10.713], [0.911, 0.61, 12.393], [7.223, 0.335, 10.045], [4.228, 0.771, 6.21], [3.615, 0.023, 8.565], [0.086, 6.797, 10.354], [8.544, 1.323, 6.326], [1.654, 8.799, 6.83], [7.317, 7.693, 6.307], [6.32, 3.353, 6.362], [7.544, 5.953, 14.189], [7.054, 3.529, 10.487], [10.498, 6.438, 8.751], [6.563, 8.405, 9.836], [8.335, 5.444, 15.547], [3.289, 8.769, 6.661], [4.272, 9.977, 7.18], [4.684, 6.856, 9.76], [8.892, 1.273, 12.468], [8.624, 7.064, 13.524], [1.027, 1.058, 6.041], [5.873, 3.064, 9.428], [3.034, 5.487, 8.227], [4.956, 1.923, 10.126], [7.544, 6.204, 6.95], [9.15, 7.393, 10.89], [8.376, 9.32, 8.19], [4.951, 1.173, 11.557], [6.6, 4.581, 11.728], [3.107, 3.1, 7.336], [0.102, 6.146, 7.172], [7.594, 2.522, 5.777], [7.888, 10.376, 5.91], [5.11, 4.36, 12.164], [9.104, 5.886, 6.643], [1.35, 9.315, 8.372], [1.942, 1.558, 11.611], [9.742, 0.069, 10.223], [0.208, 5.273, 11.089], [2.081, 4.222, 7.871], [1.308, 1.248, 7.647], [0.946, 4.78, 6.864], [2.177, 1.953, 5.263], [1.502, 3.108, 11.786], [8.712, 1.345, 7.97], [6.556, 9.596, 10.865], [7.343, 9.203, 6.91], [6.665, 4.953, 6.37], [5.967, 1.598, 12.656], [1.139, 9.95, 5.783], [5.061, 10.031, 11.32], [3.874, 5.487, 9.594], [8.544, 0.18, 9.094], [5.803, 9.532, 7.302], [6.145, 2.661, 7.841], [0.892, 7.412, 6.522], [7.179, 6.339, 8.529], [7.606, 4.667, 13.071], [1.374, 3.702, 9.242], [9.872, 0.204, 11.88], [2.012, 0.276, 8.758], [4.918, 3.121, 5.525], [2.852, 5.188, 10.822], [10.025, 1.533, 5.681], [1.868, 1.016, 10.132], [8.728, 8.088, 12.288], [4.986, 4.39, 9.307], [3.613, 2.255, 6.036], [1.288, 7.678, 10.87], [7.39, 9.068, 12.173], [2.066, 9.641, 22.888], [9.072, 7.97, 24.018], [0.333, 5.533, 22.41], [0.584, 5.954, 20.303], [9.084, 2.677, 21.912], [6.476, 9.138, 17.325], [9.082, 4.544, 22.915], [4.532, 10.469, 19.726], [5.462, 7.068, 19.976], [7.323, 6.725, 24.146], [5.837, 1.475, 15.364], [7.497, 1.082, 21.519], [5.57, 1.578, 23.592], [0.815, 9.179, 20.04], [4.6, 8.832, 16.816], [5.952, 0.558, 18.095], [0.322, 3.69, 21.426], [7.28, 7.294, 17.597], [3.813, 0.242, 23.425], [7.314, 0.242, 23.437], [5.57, 7.978, 24.012], [6.131, 8.956, 19.444], [3.846, 3.593, 21.408], [2.369, 7.989, 15.151], [3.847, 8.634, 20.353], [3.825, 9.164, 24.728], [0.396, 1.384, 17.789], [9.073, 1.574, 23.608], [9.506, 0.104, 16.719], [1.897, 2.384, 16.661], [2.117, 7.641, 20.053], [3.833, 5.536, 22.408], [3.673, 6.05, 20.445], [2.072, 1.578, 23.59], [7.171, 6.18, 20.499], [2.061, 7.071, 22.211], [7.267, 5.225, 17.457], [3.769, 0.893, 21.512], [5.513, 1.929, 19.987], [0.38, 9.175, 16.78], [2.08, 2.675, 21.878], [5.583, 4.55, 22.905], [1.924, 2.456, 19.857], [0.312, 0.24, 23.435], [5.563, 7.07, 22.206], [3.822, 6.723, 24.149], [5.96, 4.258, 16.228], [0.318, 9.16, 24.737], [2.264, 7.536, 18.08], [2.488, 9.252, 16.668], [7.312, 9.163, 24.737], [7.834, 9.682, 15.98], [2.082, 4.548, 22.907], [0.323, 6.719, 24.155], [7.335, 3.588, 21.395], [7.338, 5.534, 22.408], [9.321, 2.493, 19.825], [7.284, 3.077, 18.116], [1.428, 4.218, 17.896], [5.572, 9.643, 22.876], [5.679, 2.383, 16.984], [8.563, 0.018, 18.573], [1.018, 0.652, 19.546], [7.524, 1.55, 19.39], [5.6, 2.673, 21.878], [2.069, 7.973, 24.017], [3.759, 2.832, 17.272], [9.187, 5.178, 18.277], [0.39, 1.11, 21.57], [9.075, 7.067, 22.21], [9.066, 9.637, 22.891], [0.054, 4.183, 19.273], [3.571, 4.147, 19.107], [4.265, 6.33, 16.025], [1.652, 3.468, 15.101], [7.425, 0.586, 14.098], [3.411, 1.296, 12.212], [9.325, 1.439, 15.355], [2.824, 0.088, 18.709], [9.869, 3.275, 13.763], [5.393, 5.663, 18.475], [6.11, 6.563, 14.414], [2.516, 8.69, 12.655], [8.935, 8.011, 19.834], [6.817, 6.09, 11.11], [0.22, 6.556, 16.347], [4.316, 3.161, 14.054], [2.426, 0.599, 15.9]]}, "structure_after_r2SCAN": {"cell_angstrom": [10.5, 10.5, 30.0], "elements": "Si O Si O O O O Si Si Si O Si Si O O O O O Si O O O Si Si O O Si O O Si Si O Si O O O O O Si O O Si O O O O O Si Si O O O O Si Si O O O O O O Si Si O O O O Si O Si O O O Hf Hf O Hf Hf O Hf Hf O O O O O O O O O Hf Hf Hf O O O O O O O Hf Hf Hf Hf O O O O Hf O O O Hf O O Hf O O O O O Hf O O O O O Hf O O O O Hf O Hf Hf Hf Hf O O O O O Hf Ca Ba O Ca O O O Ba O O Ba Ba O Ba Ba O", "tags": "1111100100001101100111010101011000010011100001010010110000011100101110112221112112112111112221111212111212121111121222121121221211121111121112211111111111111111", "positions_angstrom": [[6.316, 6.846, 9.781], [9.846, 9.226, 12.614], [1.452, 4.358, 10.702], [0.892, 0.621, 12.39], [7.217, 0.341, 10.032], [4.228, 0.771, 6.21], [3.615, 0.023, 8.565], [0.082, 6.807, 10.348], [8.544, 1.323, 6.326], [1.654, 8.799, 6.83], [7.317, 7.693, 6.307], [6.32, 3.353, 6.362], [7.518, 5.975, 14.169], [7.051, 3.535, 10.481], [10.498, 6.438, 8.751], [6.537, 8.418, 9.824], [8.279, 5.474, 15.544], [3.289, 8.769, 6.661], [4.272, 9.977, 7.18], [4.678, 6.85, 9.76], [8.86, 1.261, 12.454], [8.622, 7.057, 13.501], [1.027, 1.058, 6.041], [5.869, 3.072, 9.426], [3.034, 5.487, 8.227], [4.944, 1.936, 10.126], [7.544, 6.204, 6.95], [9.146, 7.41, 10.87], [8.376, 9.32, 8.19], [4.934, 1.195, 11.559], [6.588, 4.593, 11.711], [3.107, 3.1, 7.336], [0.102, 6.146, 7.172], [7.594, 2.522, 5.777], [7.888, 10.376, 5.91], [5.085, 4.379, 12.104], [9.104, 5.886, 6.643], [1.35, 9.315, 8.372], [1.923, 1.568, 11.607], [9.742, 0.064, 10.221], [0.192, 5.281, 11.077], [2.081, 4.222, 7.871], [1.308, 1.248, 7.647], [0.946, 4.78, 6.864], [2.177, 1.953, 5.263], [1.474, 3.113, 11.774], [8.712, 1.345, 7.97], [6.544, 9.604, 10.85], [7.343, 9.203, 6.91], [6.665, 4.953, 6.37], [5.936, 1.631, 12.668], [1.139, 9.95, 5.783], [5.058, 10.057, 11.321], [3.872, 5.482, 9.597], [8.544, 0.18, 9.094], [5.803, 9.532, 7.302], [6.145, 2.661, 7.841], [0.892, 7.412, 6.522], [7.179, 6.339, 8.529], [7.568, 4.672, 13.071], [1.364, 3.7, 9.235], [9.856, 0.202, 11.876], [2.012, 0.276, 8.758], [4.918, 3.121, 5.525], [2.839, 5.175, 10.815], [10.025, 1.533, 5.681], [1.866, 1.014, 10.134], [8.719, 8.091, 12.272], [4.984, 4.391, 9.282], [3.613, 2.255, 6.036], [1.28, 7.679, 10.878], [7.376, 9.061, 12.153], [2.018, 9.684, 22.869], [9.024, 8.012, 23.999], [0.285, 5.576, 22.391], [0.537, 5.988, 20.28], [9.03, 2.715, 21.897], [6.448, 9.202, 17.355], [9.034, 4.586, 22.896], [4.483, 10.504, 19.72], [5.422, 7.107, 19.944], [7.275, 6.767, 24.127], [5.802, 1.515, 15.364], [7.441, 1.125, 21.498], [5.522, 1.62, 23.573], [0.771, 9.209, 20.03], [4.56, 8.888, 16.87], [5.854, 0.613, 18.094], [0.265, 3.728, 21.418], [7.149, 7.314, 17.616], [3.765, 0.285, 23.406], [7.266, 0.284, 23.418], [5.522, 8.021, 23.992], [6.115, 9.012, 19.481], [3.791, 3.63, 21.404], [2.366, 8.029, 15.132], [3.8, 8.66, 20.312], [3.777, 9.207, 24.709], [0.328, 1.38, 17.793], [9.025, 1.616, 23.589], [9.466, 0.102, 16.699], [1.815, 2.404, 16.629], [2.068, 7.665, 20.04], [3.785, 5.579, 22.389], [3.627, 6.083, 20.425], [2.024, 1.62, 23.571], [7.123, 6.221, 20.482], [2.013, 7.113, 22.192], [7.206, 5.233, 17.45], [3.718, 0.924, 21.489], [5.456, 2.002, 19.973], [0.324, 9.154, 16.775], [2.027, 2.721, 21.867], [5.535, 4.593, 22.886], [1.86, 2.514, 19.84], [0.264, 0.282, 23.416], [5.515, 7.112, 22.187], [3.774, 6.765, 24.13], [5.895, 4.295, 16.199], [0.27, 9.202, 24.718], [2.207, 7.544, 18.068], [2.435, 9.265, 16.666], [7.264, 9.205, 24.718], [7.779, 9.698, 15.963], [2.034, 4.59, 22.888], [0.275, 6.761, 24.136], [7.287, 3.63, 21.389], [7.29, 5.577, 22.389], [9.255, 2.528, 19.806], [7.224, 3.109, 18.09], [1.319, 4.231, 17.854], [5.524, 9.685, 22.857], [5.602, 2.426, 16.968], [8.435, 0.028, 18.512], [0.984, 0.684, 19.543], [7.454, 1.585, 19.372], [5.551, 2.722, 21.869], [2.021, 8.016, 23.998], [3.672, 2.878, 17.209], [9.128, 5.218, 18.278], [0.345, 1.147, 21.554], [9.027, 7.109, 22.191], [9.018, 9.68, 22.872], [-0.009, 4.206, 19.266], [3.516, 4.166, 19.09], [4.269, 6.411, 16.032], [1.593, 3.479, 15.061], [7.39, 0.593, 14.098], [3.392, 1.315, 12.208], [9.312, 1.437, 15.33], [2.782, 0.136, 18.706], [9.83, 3.276, 13.732], [5.337, 5.646, 18.482], [6.086, 6.602, 14.354], [2.545, 8.745, 12.628], [8.898, 8.022, 19.79], [6.824, 6.099, 11.099], [0.226, 6.509, 16.332], [4.295, 3.221, 14.034], [2.336, 0.604, 15.896]]}, "run_times": ["melt and quench of 2 cells with the learned potential PET-MAD, 64 runs (160 atoms): 2,040 to 4,809 s each on 4 vCPUs (AMD EPYC, Intel Xeon).", "r²SCAN relaxation, 128 runs (160 atoms): 93 to 1,182 s each on 16 vCPUs (AMD EPYC, Intel Xeon).", "HSE06 single point, 4 runs (160 atoms): 399 to 710 s each on 16 vCPUs (AMD EPYC, Intel Xeon)."]}